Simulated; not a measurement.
{"subject": "Segregation of S in place of Ni to the metastable form of the coincidence interface of NiAl(110) with N-terminated wurtzite AlN(000-1)", "series": ["Guests in place of Ni at the metastable form of the coincidence interface of NiAl(110) with N-terminated wurtzite AlN(000-1), in which the guest changes", "S in place of Ni at the interfaces of NiAl (CsCl type), in which the other material or the faces that meet changes"], "method": "Plane-wave PAW r²SCAN, at a cutoff of 510 eV, with no spin–orbit coupling, zero-point energy or entropy. The periodic cell has 196 sites and one guest for every 0.93 nm² of the interface, 8.1 Å from its images. Its size is fixed, and its second interface, whose atoms are held, is 14.2 Å away across the NiAl. The learned potential PET-MAD proposed forms at the interface from 69 starts. r²SCAN relaxed 10 of those forms, mostly the likeliest to be lowest. The perfect crystal, in a cell of 128 sites, was searched likewise. Throughout, the perfect crystal included, the guest replaces one Ni atom. It may prefer another sort of site, which isn't compared here. A guest beside a vacancy wasn't tried, and a large one may lie lower there. Nor was it tried on the sites of the AlN or inside that, where it may lie lower. Relaxations ran to 0.015 eV/Å, looser than the program's default, on 4 k-points with a Gaussian smearing of 0.25 eV. Each energy is a single point on 26 k-points, at a smearing of 0.15 eV, with a search for lower electronic states, extrapolated to no smearing. In those the program solves a few k-points and interpolates to the rest, which isn't its default, and the search's trials take a coarser mesh. The other cells' meshes are about as dense. The other methods are such single points on r²SCAN's lowest structures, scaled to their own volume of NiAl: PBEsol (480 eV, lengths × 0.9993) and RPBE (480 eV, lengths × 1.0186). Neighbours are an element's atoms up to 1.25 times as far as its nearest. A segregation energy is a form's energy less that of the guest's lowest form in the perfect crystal, so a negative one means that the interface binds it. Whether the guest would dissolve or precipitate isn't tested.", "known_errors": "In our tests on 6 cases at interfaces, twice the area moved the lowest segregation energy by 0.04 eV on average (8% of the mean size, and at most 0.11 eV), and the change in the work of separation by 0.07 eV on average (8% of the mean size, and at most 0.18 eV). Harder searches on other potentials found a form over 0.05 eV lower, in the bulk or at the interface, in none of 20 random cases, and on the faces in 4 of 20. None of those tests had a compound wire or SiO2. ", "lab_check": "Too few measurements could be compared to pass or fail our segregation energies at interfaces. Against the only one, a loosely measured enthalpy at Al's interface with Al₂O₃, r²SCAN bound the guest too weakly, by 57% of the measured size.", "clean_interface": {"method": "r²SCAN", "surface_cells_of_wire_and_partner": [8, 11], "angle_between_their_shortest_lattice_vectors_deg": 12.4, "wire_strain_percent": 0, "partner_principal_strains_percent": [3.7, -2.7], "wire_thickness_A": 14.2, "partner_thickness_A": 10.2, "wire_atoms_in_a_full_layer": 16, "wire_atoms_added_at_the_interface": -4, "wires_outer_layers": [{"atoms": 12, "spacing_from_the_partners_first_layer_A": 1.83}], "pairs_across_the_interface": {"Al-Al": {"shortest_A": 2.63, "within_2.9_A": {"pairs_per_nm2": 5.4, "mean_A": 2.78}}, "Al-N": {"shortest_A": 1.88, "within_2.3_A": {"pairs_per_nm2": 7.5, "mean_A": 1.98}}, "Ni-Al": {"shortest_A": 2.69, "within_2.94_A": {"pairs_per_nm2": 6.5, "mean_A": 2.8}}, "Ni-N": {"shortest_A": 1.95, "within_2.34_A": {"pairs_per_nm2": 6.5, "mean_A": 2.01}}}, "work_of_separation_J_m2": 3.93, "parted_face": "The faces keep the interface's own arrangement or number of atoms, so they aren't both perfect.", "work_of_adhesion_against_a_perfect_face_J_m2": 3.37, "work_of_parting_one_layer_within_the_wire_J_m2": 3.3, "found_by": "learned potentials' searches over translations and the number of the wire's formula units, with the lowest forms relaxed in r²SCAN. The orientation and termination were chosen, and the interface was kept sharp.", "antisites": "The clean interface already has Ni near a site of the crystal's Al (0.9 Å from the plane). Sites here are named by their atoms in the clean cell. So a guest or vacancy in such an atom's place is really on the other sublattice, and its binding includes that antisite's removal, while the other element in its place restores the crystal's order."}, "doubts": ["Some of these results are doubtful; see the notes after them."], "in_the_perfect_crystal": [{"form": "in place of Ni", "r²SCAN": {"site_without_the_guest": {"neighbours": "8 Al at a mean 2.48 Å and 6 Ni at a mean 2.86 Å", "Voronoi_volume_A3": 11.7}, "guest_to_neighbours_A": {"Al": [2.55, 2.55, 2.55, 2.55, 2.55, 2.55, 2.55, 2.55], "Ni": [2.95, 2.95, 2.95, 2.95, 2.95, 2.95]}, "guest_Voronoi_volume_A3": 12.8, "largest_move_of_the_host_A": 0.09, "guest_Bader_charge_e": -1.79}}], "at_the_interface": [{"form": "in place of Ni, 1.5 Å from the plane", "such_places_per_nm2": 1.08, "note": "The guest has moved to a site of the host's other element, or that element has taken its own, so this is more than one defect.", "r²SCAN": {"site_without_the_guest": {"neighbours": "1 N at a mean 2.11 Å, 7 Al at a mean 2.56 Å and 3 Ni at a mean 2.85 Å", "Voronoi_volume_A3": 12.3}, "guest_off_that_site_A": 2.33, "guest_to_neighbours_A": {"Ni": [2.17, 2.24, 2.36], "Al": [2.44, 2.49, 2.63, 2.78], "N": [2.88, 3.02, 3.17]}, "guest_Voronoi_volume_A3": 14.2, "largest_move_of_the_host_A": 1.78, "guest_Bader_charge_e": -1.25, "segregation_energy_eV": -3.23}}, {"form": "in place of Ni, 1.4 Å from the plane (the roomiest site)", "such_places_per_nm2": 1.08, "r²SCAN": {"site_without_the_guest": {"neighbours": "1 N at a mean 1.96 Å, 4 Al at a mean 2.61 Å and 3 Ni at a mean 2.53 Å", "Voronoi_volume_A3": 14.4}, "guest_off_that_site_A": 0.61, "guest_to_neighbours_A": {"Ni": [2.2, 2.24, 2.3], "Al": [2.38, 2.64, 2.8, 2.94], "N": [2.84, 3.05, 3.4]}, "guest_Voronoi_volume_A3": 15.3, "largest_move_of_the_host_A": 0.33, "guest_Bader_charge_e": -1.12, "segregation_energy_eV": -2.87}}, {"form": "off its site, 1.6 Å from the plane, with one Ni site left empty 1.9 Å away", "such_places_per_nm2": 1.08, "r²SCAN": {"site_without_the_guest": {"neighbours": "7 Al at a mean 2.42 Å and 5 Ni at a mean 2.86 Å", "Voronoi_volume_A3": 12.2}, "guest_off_that_site_A": 1.87, "guest_to_neighbours_A": {"Ni": [2.21, 2.49], "Al": [2.34, 2.35, 2.59, 2.72], "N": [3.0, 3.02, 3.38]}, "guest_Voronoi_volume_A3": 15.8, "largest_move_of_the_host_A": 0.19, "guest_Bader_charge_e": -1.5, "segregation_energy_eV": -2.79}}, {"form": "off its site, 1.4 Å from the plane, with one Ni site left empty 3.0 Å away", "such_places_per_nm2": 1.08, "r²SCAN": {"site_without_the_guest": {"neighbours": "1 N at a mean 2.09 Å, 6 Al at a mean 2.49 Å and 3 Ni at a mean 2.80 Å", "Voronoi_volume_A3": 12.2}, "guest_off_that_site_A": 2.98, "guest_to_neighbours_A": {"Ni": [2.24, 2.29], "Al": [2.29, 2.34, 2.4, 2.58, 2.83], "N": [2.82, 3.06, 3.12]}, "guest_Voronoi_volume_A3": 14.0, "largest_move_of_the_host_A": 0.63, "guest_Bader_charge_e": -1.59, "segregation_energy_eV": -2.7}}, {"form": "off its site, 1.6 Å from the plane, with one Ni site left empty 1.6 Å away", "such_places_per_nm2": 1.08, "r²SCAN": {"site_without_the_guest": {"neighbours": "8 Al at a mean 2.53 Å and 6 Ni at a mean 2.85 Å", "Voronoi_volume_A3": 12.1}, "guest_off_that_site_A": 1.6, "guest_to_neighbours_A": {"Ni": [2.24, 2.29, 2.37], "Al": [2.46, 2.49, 2.5, 3.0], "N": [3.02, 3.04, 3.23]}, "guest_Voronoi_volume_A3": 15.0, "largest_move_of_the_host_A": 1.64, "guest_Bader_charge_e": -1.25, "segregation_energy_eV": -2.65}}, {"form": "off its site, 1.6 Å from the plane, with one Ni site left empty 2.0 Å away", "such_places_per_nm2": 1.08, "r²SCAN": {"site_without_the_guest": {"neighbours": "7 Al at a mean 2.41 Å and 4 Ni at a mean 2.74 Å", "Voronoi_volume_A3": 12.0}, "guest_off_that_site_A": 1.96, "guest_to_neighbours_A": {"Ni": [2.22, 2.7], "Al": [2.33, 2.41, 2.54, 2.59], "N": [2.88, 3.17, 3.45]}, "guest_Voronoi_volume_A3": 16.0, "largest_move_of_the_host_A": 0.19, "guest_Bader_charge_e": -1.54, "segregation_energy_eV": -2.65}}, {"form": "off its site, 1.4 Å from the plane, with one Ni site left empty 1.6 Å away", "such_places_per_nm2": 1.08, "r²SCAN": {"site_without_the_guest": {"neighbours": "1 N at a mean 1.95 Å, 5 Al at a mean 2.53 Å and 3 Ni at a mean 2.66 Å", "Voronoi_volume_A3": 13.3}, "guest_off_that_site_A": 1.57, "guest_to_neighbours_A": {"Ni": [2.2, 2.23, 2.3], "Al": [2.33, 2.81, 2.91], "N": [2.82, 3.03]}, "guest_Voronoi_volume_A3": 15.5, "largest_move_of_the_host_A": 1.26, "guest_Bader_charge_e": -1.06, "segregation_energy_eV": -2.64}}, {"form": "off its site, 1.7 Å from the plane, with one Ni site (the tightest) left empty 1.6 Å away", "such_places_per_nm2": 1.08, "r²SCAN": {"site_without_the_guest": {"neighbours": "7 Al at a mean 2.44 Å and 5 Ni at a mean 2.72 Å", "Voronoi_volume_A3": 11.5}, "guest_off_that_site_A": 1.62, "guest_to_neighbours_A": {"Ni": [2.1, 2.25, 2.4], "Al": [2.25, 2.32]}, "guest_Voronoi_volume_A3": 14.6, "largest_move_of_the_host_A": 0.7, "guest_Bader_charge_e": -1.36, "segregation_energy_eV": -2.02}}], "lowest_form": {"segregation_energy_eV": {"r²SCAN": -2.87, "PBEsol": -2.43, "RPBE": -2.43}, "agreement": "The methods agree on the sign. In r²SCAN, PBEsol and RPBE the interface binds the guest. They span 0.44 eV, or 15% of the largest."}, "cohesion": {"method": "The cell is parted between its two materials by 13 Å of vacuum, with a dipole correction, and relaxed. The change in the work of separation is the guest's energy on the faces less that in its lowest form at the interface (Rice and Wang's measure), so a positive one strengthens it and a negative one embrittles it. This is ideal brittle parting, with no plasticity, and it matters only as far as the guest gathers there. r²SCAN relaxed 10 forms on the faces, all but one from the potential. The two materials stay joined at the cell's second interface.", "lab_check": "This sort missed its lab check, of the sign of a guest's effect on adhesion. With the guest in the lowest form that counted on either face, r²SCAN (in some cases r²SCAN+rVV10) had the right sign in 12 of 13 cases where it lowers a measured adhesion, and in 6 of 11 where it raises one (3 of 11 before we found values on oxides' faces unsound, and stopped counting them). With the guest kept on the wire's face those were 9 of 13 and 9 of 11. Most of the measurements are loose, and a bare face can be far more reactive than a real one.", "doubts": ["Some of these results are doubtful; see the notes after them."], "with_the_guest_on_the_face_of_the_wire": {"form": "in place of Ni, 0.3 Å beneath the outermost plane of the face of NiAl", "r²SCAN": {"site_without_the_guest": {"neighbours": "3 Ni at a mean 2.43 Å and 4 Al at a mean 2.71 Å"}, "guest_to_neighbours_A": {"Ni": [2.25, 2.3, 2.32], "Al": [2.42]}, "largest_move_of_the_host_A": 0.25, "guest_Bader_charge_e": -1.02, "change_in_work_function_eV": -0.01, "segregation_energy_eV": -4.74}, "change_in_work_of_separation_eV_per_guest": {"r²SCAN": -1.87, "PBEsol": -1.88, "RPBE": -1.62}}, "with_the_guest_on_the_face_of_the_other_material": {"form": "1.0 Å beyond the outermost plane of the face of AlN, with one Ni site left empty on the other face", "r²SCAN": {"site_without_the_guest": {"neighbours": "3 Ni at a mean 2.43 Å and 4 Al at a mean 2.71 Å"}, "guest_to_neighbours_A": {"N": [1.63, 1.71, 1.76]}, "largest_move_of_the_host_A": 0.77, "guest_Bader_charge_e": 1.6, "change_in_work_function_eV": 0.12}}, "notes_on_the_results": {"doubts": ["In r²SCAN, PBEsol and RPBE, on the faces, the cell without the guest is magnetic, and the guest can change its moments.", "The clean NiAl parts more easily within itself, so this isn't where the joint would break, and its own atoms may also gain by staying on the other face.", "So its faces are metastable, and the value of a guest that disturbs them is unsure by up to about 0.6 eV."]}}, "structure": {"about": "The lowest form at the interface, relaxed in r²SCAN, in Å, from the guest outwards. The interface is normal to z.", "cell": [[0.0, 8.099, 0.0], [-11.454, 0.0, 0.0], [0.189, -0.338, 24.454]], "atoms": "S 0.00 0.00 0.00; Ni -1.38 -0.31 -1.68; Ni 1.57 -0.23 -1.57; Ni 1.36 -1.81 0.38; Al 0.12 1.85 -1.50; Al -2.56 -0.47 0.46; Al 0.07 -2.31 -1.58; N -0.25 1.20 2.56; Al -0.54 -0.58 2.83; N 0.81 -1.83 2.30; Al 3.02 -0.06 0.50; N -2.34 -0.98 2.26; Al -2.69 1.76 -1.58; Al 1.49 1.63 2.82; Al 0.13 -0.24 -3.61; N 2.87 0.40 2.32; Al 2.96 1.83 -1.52; Al -2.73 -2.35 -1.56; Al 2.91 -2.24 -1.55; Al -1.64 2.33 2.87; Al 2.52 -1.38 2.90; Ni -1.30 1.78 -3.57; Ni 1.56 1.76 -3.53; Ni -3.88 1.77 0.41; Ni -1.26 3.77 -1.71; Ni -4.10 -0.30 -1.38; Al -2.21 3.81 0.43; Ni 1.45 3.83 -1.69; Ni -1.33 -2.27 -3.58; N 1.91 3.38 2.19; Al 0.41 -3.58 2.72; Ni 1.55 -2.27 -3.58; N -3.39 1.90 2.33; Al -2.80 -0.24 -3.59; Al 2.39 3.89 0.43; Ni 4.43 -0.19 -1.40; Al 3.02 -0.23 -3.54; Al -3.71 0.18 2.94; N -1.41 -4.02 2.14; Al -2.70 -2.77 2.80; Ni 4.16 -2.33 0.43; Ni -4.14 -2.46 0.36; N -0.59 -0.67 4.76; Ni 4.52 1.87 0.34; N 1.54 1.60 4.75; N 3.94 -2.52 2.40; Al 0.12 3.81 -3.68; Al -0.25 1.14 5.21; Al 4.62 0.91 2.87; Al -5.54 -0.28 0.54; N -1.68 2.36 4.78; N 2.54 -1.36 4.79; Al 0.78 -1.84 5.31; Ni -4.08 3.74 -1.40; Ni -1.33 -0.22 -5.58; Ni 1.59 -0.24 -5.57; Ni -4.20 1.81 -3.57; Al 0.14 1.80 -5.59; N 0.43 -3.60 4.68; Al -2.32 -1.07 5.34; Al -2.78 3.81 -3.58; Ni 4.31 3.84 -1.40; Ni 4.45 1.80 -3.50; Ni -4.23 -2.28 -3.51; N -5.46 -0.29 2.42; Al -5.51 1.79 -1.50; N -4.49 -3.28 2.25; Al 3.60 3.84 2.91; Al 3.00 3.81 -3.56; Al 0.11 -2.25 -5.60; Al 2.87 0.40 5.34; N -3.70 0.13 4.81; Ni 4.43 -2.27 -3.51; N 5.01 2.69 2.23; N -2.69 -2.81 4.71; Al -5.66 -2.29 -1.46; Al -4.70 3.06 2.95; Al -2.75 1.80 -5.58; Al 1.82 3.35 5.32; Al 3.00 1.80 -5.56; Al -5.60 -0.23 -3.49; Al -2.77 -2.25 -5.58; Al -3.38 1.89 5.39; Al 5.65 -2.06 2.92; N 4.62 0.88 4.77; Al 3.01 -2.25 -5.56; Al -1.30 -4.01 5.31; Al -5.69 3.87 0.66; Ni -1.34 3.83 -5.61; Ni 1.59 3.84 -5.61; Ni -4.21 -0.21 -5.59; N 3.59 3.80 4.78; Al 3.91 -2.54 5.36; Ni 4.44 -0.23 -5.56; N -0.27 1.15 7.18; N -4.76 3.07 4.80; N 0.78 -1.80 7.22; Al 0.13 -0.21 -7.57; Al -5.62 3.81 -3.48; Al -5.46 -0.32 5.35; Al -4.41 -3.27 5.36; N -2.33 -1.06 7.24; N 5.67 -2.09 4.81; Al 4.95 2.62 5.38; N 2.86 0.41 7.23; Al -0.58 -0.60 7.80; Ni -1.30 1.81 -7.60; Ni -4.21 3.82 -5.59; Ni 1.57 1.82 -7.63; Al 1.46 1.60 7.76; Ni -1.31 -2.24 -7.63; Ni 1.56 -2.23 -7.59; Al -2.74 -0.21 -7.59; Ni 4.43 3.83 -5.58; Al -5.63 1.80 -5.57; Al 2.99 -0.20 -7.58; N 1.82 3.37 7.22; Al -5.60 -2.25 -5.56; N -3.39 1.90 7.27; Al -1.63 2.34 7.81; Al 2.52 -1.34 7.82; N -1.30 -4.00 7.21; Al 0.13 3.84 -7.60; Al 0.44 -3.55 7.79; N 3.90 -2.53 7.25; Al -3.70 0.13 7.81; Al -2.68 -2.82 7.79; Ni -4.18 1.81 -7.60; Al -2.75 3.84 -7.60; Ni -4.18 -2.24 -7.62; Ni 4.40 1.82 -7.63; Al 2.99 3.84 -7.60; Ni 4.42 -2.23 -7.58; Al 4.60 0.87 7.79; N -5.46 -0.31 7.26; N -4.43 -3.27 7.24; N 4.95 2.64 7.27; Al 3.56 3.82 7.83; Al -5.62 -0.21 -7.60; Ni -1.27 -0.20 -9.57; Ni 1.55 -0.21 -9.56; Al -4.76 3.08 7.86; N -0.57 -0.64 9.73; Al 0.16 1.83 -9.66; Al 5.64 -2.08 7.81; N 1.46 1.57 9.66; Al 0.11 -2.23 -9.66; N -1.64 2.32 9.74; N 2.52 -1.36 9.73; Al -2.72 1.83 -9.62; Al -5.61 3.84 -7.59; Al -2.72 -2.23 -9.66; Al 2.97 -2.22 -9.62; Al 2.97 1.84 -9.70; N 0.45 -3.60 9.69; N -3.69 0.09 9.71; Ni -1.29 3.82 -9.60; N -2.69 -2.87 9.66; Al -0.26 1.13 10.38; Ni -4.16 -0.19 -9.59; Ni 1.56 3.87 -9.61; Ni 4.39 -0.18 -9.59; Al 0.79 -1.88 10.37; Al -2.31 -1.15 10.28; Al 2.84 0.43 10.28; N 4.60 0.84 9.68; Al 1.81 3.30 10.28; N 3.56 3.79 9.74; Al -3.37 1.84 10.41; Al -1.30 -4.00 10.31; Ni -4.18 3.85 -9.58; Ni 4.40 3.88 -9.58; N -4.76 3.05 9.77; Al -5.63 1.84 -9.65; Al -5.61 -2.22 -9.63; Al 3.90 -2.55 10.40; N 5.64 -2.11 9.71; Al -5.47 -0.34 10.21; Al 0.13 -0.18 -11.59; Al -4.43 -3.26 10.36; Al 4.94 2.57 10.33; Ni -1.25 1.82 -11.63; Al -2.72 -0.18 -11.55; Al 2.97 -0.19 -11.58; Ni 1.52 -2.20 -11.66; Ni -1.32 -2.25 -11.81; Ni 1.59 1.86 -11.89; Al 0.13 3.86 -11.63; Ni -4.13 1.85 -11.60; Al -2.76 3.85 -11.60; Ni 4.37 -2.19 -11.61; Ni -4.19 -2.22 -11.68; Al 3.01 3.89 -11.65; Ni 4.43 1.86 -11.77; Al -5.60 -0.18 -11.53; Al -5.60 3.88 -11.61"}, "notes_on_the_results": {"doubts": ["The clean interface is only metastable. ", "A form at the interface that relaxed about 0.4 eV lower isn't counted, since in it the guest or a host's atom moved to the other element's site."]}, "run_times": ["relaxations with the learned potential PET-MAD, which propose the guest's sites, 3 runs (128 to 196 atoms): 87 to 576 s each on 16 vCPUs (AMD EPYC, Intel Xeon).", "r²SCAN relaxation, 23 runs (128 to 196 atoms): 128 to 653 s each on 8 vCPUs (AMD EPYC, Intel Xeon).", "r²SCAN single point, with a search for lower electronic states, in the DFT code, 5 runs (128 to 196 atoms): 36 to 162 s each on one H200.", "PBEsol stresses of the perfect crystal, for its lattice, in the DFT code (2 atoms): 5 s on 16 vCPUs (AMD EPYC).", "PBEsol single point, with a search for lower electronic states, in the DFT code (128 atoms): 71 s on 16 vCPUs (AMD EPYC).", "PBEsol single point, with a search for lower electronic states, in the DFT code, 6 runs (128 to 196 atoms): 19 to 79 s each on one H200.", "RPBE stresses of the perfect crystal, for its lattice, in the DFT code (2 atoms): 7 s on 16 vCPUs (AMD EPYC).", "RPBE single point, with a search for lower electronic states, in the DFT code (128 atoms): 89 s on 16 vCPUs (AMD EPYC).", "RPBE single point, with a search for lower electronic states, in the DFT code (128 atoms): 23 s on one H100.", "r²SCAN single point, with a search for lower electronic states, in the DFT code, 9 runs (196 atoms): 668 to 1,547 s each on 16 vCPUs (AMD EPYC).", "RPBE single point, with a search for lower electronic states, in the DFT code, 5 runs (196 atoms): 22 to 96 s each on one H200.", "r²SCAN relaxation, 16 runs (196 atoms): 25 to 74 s each on one H200.", "r²SCAN relaxation (196 atoms): 107 s on one H100."]}